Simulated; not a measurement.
{"formula": "K3CoRh2Se6", "space_group": "C2/m", "property": "band gap", "method": {"name": "HSE06, without phonons or spin–orbit coupling, but for the values that name the coupling", "program": "dft", "known_error": "In our tests on eight compounds of Cr, Fe, Co or Ni without moments, HSE06's gap was always wider than the measured one, by 0.5 to 2.3 eV, about as much as it lay above plain r²SCAN's."}, "notes": ["If this gap lies between the filled and the empty d levels of Co, HSE06 may overstate it, since in pyrite it sets such levels over 1 eV farther apart than GW does (Zhang and Jiang, 2021, Front. Chem. 9, 747972).", "HSE06's band edges were sought on its k-mesh, at points where the ground state's bands lie at or near their edges, and where its own levels pointed to a narrower gap. So a place that symmetry doesn't fix is usually taken from those bands, and is only rough.", "Coordinates of k are in the reciprocal axes of the conventional cell."], "values": {"band_gap_eV": 1.75, "gap_type": "indirect", "valence_top_at": "Γ", "conduction_bottom_at": "near k = (0.51, 0, −0.47)", "least_direct_gap_eV": 1.96, "least_direct_gap_at": "near k = (0.47, 0, −0.43)", "band_gap_with_spin_orbit_eV": 1.71}, "structure": {"cell": {"a": 6.573, "b": 11.385, "c": 7.488, "beta": 107.01}, "sites": [["K", "2a", 0, 0, 0], ["K", "4g", 0, 0.3299, 0], ["Co", "2d", 0, 0.5, 0.5], ["Rh", "4h", 0, 0.1666, 0.5], ["Se", "4i", 0.2317, 0, 0.6698], ["Se", "8j", 0.2186, 0.3376, 0.6686]], "relaxed_in": "r²SCAN", "starting_structure": "a calculated one from the Alexandria database"}, "ground_state": {"method": "r²SCAN", "program": "dft", "energy_above_hull_meV_per_atom": 37, "band_gap_eV": 1.05, "magnetic_order": "none"}, "notes_on_the_results": {"notes": ["The gap with spin–orbit coupling is HSE06's, less the 0.04 eV that the coupling takes from the gap in r²SCAN on this structure."]}, "run_times": {"this_property": ["HSE06 single point with band energies (12 atoms, 63 k-points, bands at 11 k-points): 20 s on 16 vCPUs (AMD EPYC).", "r²SCAN+SOC single point with band energies (12 atoms, 32 k-points, with a search for the band edges over many further k-points): 23 s on 16 vCPUs (Intel Xeon).", "Together these used 11 vCPU-minutes.", "Of these, the runs added for a study of the band edges with spin–orbit coupling (methods run: r²SCAN+SOC) used 6.1 vCPU-minutes.", "A calculation may also rest on runs that weren't added for it."]}}